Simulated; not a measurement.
{"formula": "Ta2Se3S6", "space_group": "P-1", "property": "effective masses", "method": {"name": "r²SCAN+rVV10 without spin–orbit coupling or phonons, as the bare bands' conductivity masses, averaged over each edge's carriers at 300 K", "program": "The DFT code and BoltzTraP2 26.3.1", "known_error": "In our tests against HSE06 with spin–orbit coupling, r²SCAN's mean masses were 8% off for the electrons of 12 semiconductors and 13% off for the holes of nine, which were mostly too light."}, "notes": ["A carrier's mass is the harmonic mean over directions.", "The distance to the next band is the least at one k-point, among the states within 0.1 eV of the edge.", "Coordinates of k are in the reciprocal axes of the conventional cell."], "caution": "The crystal's structure or ground state is in some doubt; see the notes after the results.", "values": {"electron_mass_mₑ": 1.5, "electron_masses_by_direction_mₑ": {"at 5° from a": 0.68, "at 14° from [01−1]": 2.7, "at 33° from the normal to the ac plane": 4.8}, "electron_density_of_states_mass_mₑ": 1.8, "effective_density_of_conduction_states_at_300_K_per_cm3": 6e+19, "conduction_bottom_at": "zone-boundary point k = (0.5, 0, −0.5)", "distance_to_the_next_conduction_band_eV": 0.03, "hole_mass_mₑ": 1.6, "hole_masses_by_direction_mₑ": {"at 5° from a": 0.61, "at 17° from [1−1−1]": 9.2, "at 32° from the normal to the ac plane": 9.9}, "hole_density_of_states_mass_mₑ": 2.9, "effective_density_of_valence_states_at_300_K_per_cm3": 1.2e+20, "valence_top_at": "zone-boundary point k = (0, 0, 0.5)", "distance_to_the_next_valence_band_eV": 0.24}, "structure": {"cell": {"a": 6.125, "b": 6.225, "c": 16.832, "alpha": 82.53, "beta": 87.18, "gamma": 61.82}, "sites": [["Ta", "2i", 0.1948, 0.1158, 0.4989], ["Ta", "2i", 0.3036, 0.3877, 0.9969], ["Se", "2i", 0.0428, 0.4721, 0.7039], ["Se", "2i", 0.3163, 0.0681, 0.7508], ["Se", "2i", 0.3303, 0.9354, 0.2017], ["S", "2i", 0.0001, 0.611, 0.0873], ["S", "2i", 0.122, 0.8983, 0.4101], ["S", "2i", 0.1445, 0.4764, 0.5746], ["S", "2i", 0.3736, 0.6679, 0.9105], ["S", "2i", 0.3576, 0.9709, 0.0688], ["S", "2i", 0.4846, 0.2024, 0.4203]], "relaxed_in": "r²SCAN+rVV10", "starting_structure": "a calculated one from the Alexandria database"}, "ground_state": {"method": "r²SCAN+rVV10", "program": "dft", "energy_above_hull_meV_per_atom": 86, "magnetic_order": "none"}, "notes_on_the_results": {"notes": ["The remaining notes are on the crystal's structure and ground state.", "At its size, the gap in r²SCAN+rVV10 is typically 20 to 40% too narrow, by our tests, and can be under half the real one."]}, "run_times": {"this_property": ["r²SCAN+rVV10 single point with band energies, 6 runs (22 atoms, 50 k-points): from 15 s (bands at 1 k-point) to 59 s (bands at 320 k-points) on 16 vCPUs (AMD EPYC), summing to 4.0 min.", "BoltzTraP2, band interpolation and Boltzmann transport (22 atoms, 7 bands, 591 irreducible k-points): 6 s on 4 vCPUs (AMD EPYC).", "Together these used 64 vCPU-minutes."]}}